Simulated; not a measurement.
{"property": "binding of a point defect to a dislocation", "host": "GaSb", "host_structure": "zinc-blende", "dislocation": "90° Shockley partial", "burgers_vector": "1/6⟨112⟩, 2.50 Å long", "line": "⟨110⟩", "glide_plane": "{111}", "core": "Ga core", "form": "glide set, with the double-period reconstruction", "defect": "P in place of Sb", "series": ["Substitutes for Sb, and its vacancy, at the 90° Shockley partial (Ga core; double period) in GaSb, by defect", "P in place of Sb at the dislocations of GaSb, by dislocation"], "definition": "The defect's energy in the perfect crystal less that at its best place found at the core, each over the same cell without it, so that a positive value means attraction. The defect is defined by the atoms added and removed, and may take any shape. The main value has the Fermi level at the middle of each method's own gap, and on each side the charge that HSE06 makes stable there, among those found. The cores' own bands keep their filling.", "cell": "A periodic cell of 576 atoms, 17.3 Å long along the line, has two straight dislocations of opposite sign, joined by a ribbon of intrinsic stacking fault. Each lies 21 Å from the nearest other, and the cell was strained to cancel its mean stress, except along the line. The two cores are chemically unlike, and can carry opposite charges, which shifts each one's electrostatic potential. One dislocation takes the defect.", "method": "Plane-wave PAW DFT in our DFT code, at 0 K, with no vibrations or spin–orbit coupling. Every run has a cutoff of 330 eV (the middle of its fade, and below the program's default for many elements), with our DFT code's larger frozen core for Sb, and Gaussian smearing of 0.01 eV. r²SCAN relaxed the structures, at its own lattice. The values in HSE06 and a dielectric-dependent r²SCAN hybrid (6.4% exact exchange, which is 1/ε∞ in r²SCAN) are single points on those. Each supercell's energy follows our DFT code's search for lower electronic states, magnetic ones included. The reference is a perfect supercell of 576 atoms with the same length along the line. Forces are under 0.02 eV/Å, at the k-point (¼, ¼, ¼). Charged cells have Kumagai and Oba's correction, with r²SCAN's static permittivity (a mean of 16.8), and the two cells are aligned by the potential at the atoms farthest from the cores. A charge counts only where our own test finds its carriers bound to the defect, and not spread through the cell or along a core. A carrier that only a hybrid's own relaxation would trap is missed.", "search": "At the core the learned potential PET-MAD made 64 relaxations, from unlike sites and from random leaps. At each charge of the main search another learned potential relaxed 44 starts. DFT relaxed 19 structures: the lowest of those and some sites picked for their strain or bonding, and at other charges its own lowest and some with a bond opened. The perfect crystal was searched likewise, with 3 in DFT.", "known_errors": "This kind of calculation missed its small check against measurements. In Si, r²SCAN binds neutral O 44% and neutral B 90% more strongly than measured, and neutral Au 53% more weakly, though measurements average over sites. A weaker check of sites, mostly against images of nitride alloys, passed with 9 of 10: in eight cases in GaN, AlN and diamond (four from one experiment) r²SCAN puts the solute on the observed side of the core, as its size alone would, and in GaN it picks the dislocation that gathers more Al, but not the one that gathers more Mg. Binding energies in other hosts, and the charge levels, are unchecked. In 15 repeats, a cell with 1.8 times the atoms changed r²SCAN's binding by 0.025 eV (3%) on average, and by up to 0.08 eV (20%) for a charged dopant in GaAs. In 5, a longer line changed it by 0.016 eV (1%) on average. In 29 random cases, two searches from different seeds, one twice as wide and neither with exchanges of atoms, gave main values within 0.05 eV in 25. For a vacancy and an interstitial in SiC they differed by 0.6 and 0.7 eV (19 and 66%). In 6 cases the energy at some charge differed by over 0.1 eV, so the other charges and the levels are less sure. On 67 bindings in 14 semiconductors, r²SCAN in VASP differed by 0.024 eV (2%) on average, and at most by 0.18 eV (43%), for Cu in InP. That leaves out five in which VASP ended in another spin state, and those in which it gave no value. In 58 tests of r²SCAN, PBEsol and RPBE on small cells, these settings gave forces within 0.5% of those at 600 eV with the default cores.", "doubts": ["Some of these results are doubtful; see the notes after them."], "charge": {"at_the_core": 0, "in_the_perfect_crystal": 0}, "binding_energy_eV": {"r²SCAN": 0.26, "HSE06": 0.27, "dielectric-dependent r²SCAN hybrid": 0.27}, "by_charge": {"+2": {"r²SCAN at the core": "4 Ga at 2.35–2.44 Å, 0.0 μB, but not stable while the clean core is neutral, so the core itself may hold these carriers", "r²SCAN in the perfect crystal": "leaves holes in a band"}, "0": {"r²SCAN at the core": "4 Ga at 2.38–2.42 Å, 0.0 μB", "r²SCAN in the perfect crystal": "4 Ga at 2.43–2.44 Å, 0.0 μB", "binding_eV": {"r²SCAN": 0.26, "HSE06": 0.27}}, "−1": {"r²SCAN at the core": "probably leaves carriers on the other dislocation", "r²SCAN in the perfect crystal": "not calculated"}, "−2": {"r²SCAN at the core": "probably leaves carriers on the other dislocation", "r²SCAN in the perfect crystal": "leaves electrons in a band"}}, "charge_levels": {"about": "Transitions between the charges that count, in eV above the perfect crystal's valence edge, so with no shallow, hydrogen-like ones. HSE06 has only the charges that r²SCAN makes stable, or nearly so, in or near its gap, at the core or in the crystal. The core's are given only within the window in which the clean core stays neutral, as judged by the clean array's bands and by opening a bond to trap two carriers.", "r²SCAN": {"crystal's_gap": 0.42, "in_the_perfect_crystal": "none found", "window": [0.07, 0.37], "at_the_core": "none found", "binding_eV_with_the_Fermi_level_at_the_window's_ends": [0.26, 0.26]}, "HSE06": {"crystal's_gap": 0.78, "in_the_perfect_crystal": "none found", "window": [0.1, 0.68], "at_the_core": "none found", "binding_eV_with_the_Fermi_level_at_the_window's_ends": [0.27, 0.27]}}, "by_place": {"about": "r²SCAN's binding at each unlike place that it relaxed, with the charge 0 there and in the perfect crystal.", "columns": ["x from the core's middle (Å)", "y", "the clean site's volume (% over the crystal's)", "nearest atoms", "binding (eV)"], "rows": [[3.6, 2.9, -3.3, "4 Ga at 2.38–2.42 Å", 0.26], [-3.6, 2.9, -2.3, "4 Ga at 2.39–2.44 Å", 0.25], [-4.5, -0.7, -2.6, "4 Ga at 2.40–2.46 Å", 0.17], [12.4, 9.9, 0.2, "4 Ga at 2.43–2.44 Å", -0.01, "between the dislocations"], [0.8, -0.7, 2.6, "4 Ga at 2.40–2.52 Å", -0.07], [-2.5, -4.2, 6.9, "4 Ga at 2.46–2.59 Å", -0.47]]}, "structures_in_r²SCAN": {"about": "Of the main states. Atoms are given in Å from the guest, with z along the line, and at the core y normal to {111}. The crystal's nearest neighbours are 2.66 Å apart. A Löwdin charge depends on its basis, and suits only a comparison of the two places.", "clean_core": {"period_ang": 8.67, "in_8.67_ang_of_line": {"rings_of_3_4_5_or_7_atoms": {"5": 4, "7": 8}, "atoms_without_their_four_usual_neighbours": {"Ga bonded to 1 Ga and 3 Sb": 4}}, "shortest_and_longest_bonds_ang": {"Ga–Sb": [2.61, 2.79], "Ga–Ga": [2.49, 2.5]}, "least_and_greatest_bond_angle_deg": [91, 135]}, "at_the_core": {"ang_from_the_core's_middle": 4.6, "side": "the extra half-plane's (compressed)", "clean_site's_Voronoi_volume_percent_over_the_crystal's": -3.3, "clean_site's_neighbours": {"Ga": 4}, "nearest_atoms": "4 Ga at 2.38–2.42 Å", "ang_off_its_site": 0.04, "host_atoms_that_moved_over_0.3_bonds": 0, "Lowdin_charge_e": -0.05, "moment_added_to_the_cell_muB": 0.0, "atoms": ["P 0.00 0.00 0.00", "Ga 2.27 0.73 -0.01", "Ga -1.11 0.85 1.95", "Ga -1.09 0.69 -2.04", "Ga -0.50 -2.35 0.30", "Ga -2.80 -2.53 1.29", "Sb 0.58 -3.54 -1.94", "Sb -3.57 -0.06 1.98", "Sb -1.14 3.36 -2.17", "Sb 3.56 -0.15 -2.15", "Sb 3.59 -0.15 2.13", "Sb -0.06 -0.14 4.21", "Sb -1.12 3.47 2.12", "Sb 2.53 3.38 -0.01", "Sb -3.61 -0.12 -2.28", "Sb 0.91 -3.62 2.18", "Sb -0.06 -0.14 -4.34", "Ga 3.18 -2.79 -2.11"]}, "in_the_perfect_crystal": {"nearest_atoms": "4 Ga at 2.43–2.44 Å", "ang_off_its_site": 0.0, "host_atoms_that_moved_over_0.3_bonds": 0, "Lowdin_charge_e": -0.05, "moment_added_to_the_cell_muB": 0.0, "relaxation_volume_from_the_cell's_pressure_ang3": -19.8, "atoms": ["P 0.00 0.00 0.00", "Ga 0.00 -2.43 0.00", "Ga 2.30 0.81 0.00", "Ga -1.15 0.81 -1.99", "Ga -1.15 0.81 1.99", "Sb 1.23 -3.48 2.14", "Sb 3.70 0.00 2.14", "Sb -1.23 3.49 2.14", "Sb -2.47 -3.49 0.00", "Sb -3.70 0.00 2.14", "Sb -1.23 3.49 -2.14", "Sb 2.46 3.49 0.00", "Sb -3.70 0.00 -2.14", "Sb 1.23 -3.48 -2.14", "Sb 3.70 0.00 -2.14", "Sb 0.00 0.00 -4.28", "Sb 0.00 0.00 4.28"]}}, "notes_on_the_results": {"doubts": ["Our DFT code warned of gap_may_close in HSE06 and the dielectric-dependent r²SCAN hybrid."]}, "run_times": ["r²SCAN relaxation of the host alone in the dipole's cell, with a search for lower electronic states, in our DFT code (576 atoms): 64 s on one H100.", "a search of a defect's sites and shapes, with the learned potential PET-MAD, 2 runs (576 atoms): 111 to 169 s each on 16 vCPUs (Intel Xeon).", "r²SCAN relaxation of the defect in the dipole's cell, with a search for lower electronic states, in our DFT code, 19 runs (576 atoms): 61 to 647 s each on one H100.", "relaxations with a learned potential, and not DFT, 7 runs (576 atoms): 3 to 8 s each on one shared H100.", "r²SCAN relaxation of the host after the guest has left, in the dipole's cell, with a search for lower electronic states, in our DFT code (576 atoms): 96 s on one H100.", "HSE06 single point of the defect in the dipole's cell, with a search for lower electronic states, in our DFT code, 2 runs (576 atoms): 143 to 146 s each on one H100.", "HSE06 single point of the host alone in the dipole's cell, with a search for lower electronic states, in our DFT code (576 atoms): 132 s on one H100.", "r²SCAN relaxation of carriers that the clean core traps, in the dipole's cell, with a search for lower electronic states, in our DFT code, 2 runs (576 atoms): 65 to 146 s each on one H100.", "HSE06 single point of carriers that the clean core traps, in the dipole's cell, with a search for lower electronic states, in our DFT code (576 atoms): 147 s on one H100.", "dielectric-dependent r²SCAN hybrid single point of the defect in the dipole's cell, with a search for lower electronic states, in our DFT code (576 atoms): 175 s on one H100.", "dielectric-dependent r²SCAN hybrid single point of the host alone in the dipole's cell, with a search for lower electronic states, in our DFT code (576 atoms): 180 s on one H100.", "r²SCAN relaxation of the host alone in the perfect supercell, with a search for lower electronic states, in our DFT code (576 atoms): 57 s on one H100.", "r²SCAN relaxation of the defect in the perfect supercell, with a search for lower electronic states, in our DFT code, 3 runs (576 atoms): 60 to 79 s each on one H100.", "HSE06 single point of the defect in the perfect supercell, with a search for lower electronic states, in our DFT code (576 atoms): 142 s on one H100.", "HSE06 single point of the host alone in the perfect supercell, with a search for lower electronic states, in our DFT code (576 atoms): 136 s on one H100.", "dielectric-dependent r²SCAN hybrid single point of the defect in the perfect supercell, with a search for lower electronic states, in our DFT code (576 atoms): 174 s on one H100.", "dielectric-dependent r²SCAN hybrid single point of the host alone in the perfect supercell, with a search for lower electronic states, in our DFT code (576 atoms): 161 s on one H100."]}